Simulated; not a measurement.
{"formula": "Cu6InO8", "space_group": "Fm-3m", "property": "relaxed structure and formation energy", "method": {"name": "r²SCAN", "program": "dft", "known_error": "On oxides and halides in our tests, it missed measured formation enthalpies by 0.07 eV per atom and volumes by 1% on average. Its competing phases and elements may have used any of our builds. Put on one zero, their energies agreed within 0.13 meV per atom in nine of ten, but about one magnetic run in fifty ended in another state."}, "notes": ["A learned potential took the relaxation's first steps, and DFT finished it. No distortion of lower symmetry was looked for, except any that an order of spins or orbitals brings, so the crystal may be unstable against one.", "The hull is built from a list of measured and predicted phases of these elements, in the same method. Most of those were relaxed by a learned potential and then loosely by DFT, which in a few left the potential's cell as it was.", "In our tests the cohesive energies of 22 transition metals missed by 0.4 eV per atom on average, and a compound carries its elements' errors in proportion.", "The formation energy is relative to fcc Cu, tetragonal In and O₂ molecules.", "Our list of phases has no other structure of this formula, so none was compared.", "The relaxed crystal is itself among the listed phases, one from the Materials Project.", "Without a U, r²SCAN can turn an insulating oxide or halide with moments into a metal.", "r²SCAN can give a metal moments that are too large, or that the real one lacks, and can choose the wrong order."], "caution": "Some of these results are doubtful; see the notes after them.", "values": {"formation_energy_eV_per_atom": -0.912, "energy_above_hull_meV_per_atom": 15, "cohesive_energy_eV_per_atom": 4.15, "band_gap_eV": 0.0, "states_at_fermi_level_per_eV_per_atom": 0.15, "unenhanced_sommerfeld_coefficient_mJ_per_K2_per_mol_of_atoms": 0.34, "density_g_per_cm3": 5.42, "volume_Å3_per_atom": 12.74, "magnetic_order": "ferrimagnetic", "kind_of_order_is_decided_in_this_method": true, "net_moment_μB_per_formula_unit": 0.9, "dimensions_of_bonding": 3, "is_polar": false, "nearest_neighbours_Å": {"Cu–O": 1.91, "In–O": 2.26}, "neighbours": {"Cu": "4 O at 1.91 Å [CuO₄ square, angles 86 to 94°]", "In": "8 O at 2.26 Å [InO₈ cube]", "O": "3 Cu at 1.91 Å and 1 In at 2.26 Å"}, "shortest_distances_of_other_pairs_Å": {"Cu–Cu": 3.23, "Cu–In": 3.23}, "lowest_mixture_of_other_formulas": [{"formula": "CuO", "space_group": "C2/c", "share_of_atoms": 0.6, "formation_energy_eV_per_atom": -0.771, "structure_is_from": "the Materials Project"}, {"formula": "Cu3O4", "space_group": "P2_1/c", "share_of_atoms": 0.233, "formation_energy_eV_per_atom": -0.668, "structure_is_by_analogy": true}, {"formula": "In2O3", "space_group": "Ia-3", "share_of_atoms": 0.167, "formation_energy_eV_per_atom": -1.851, "structure_is_from": "the Materials Project"}], "energy_above_that_mixture_meV_per_atom": 15}, "structure": {"cell": {"a": 9.143}, "sites": [["Cu", "24d", 0, 0.25, 0.25], ["In", "4a", 0, 0, 0], ["O", "32f", 0.1425, 0.1425, 0.1425]], "relaxed_in": "r²SCAN", "before_relaxation": {"source": "a calculated one from the Materials Project", "space_group": "Fm-3m", "cell": {"a": 9.152}, "sites": [["Cu", "24d", 0, 0.25, 0.25], ["In", "4a", 0, 0, 0], ["O", "32f", 0.1425, 0.1425, 0.1425]]}}, "notes_on_the_results": {"notes": ["The states at the Fermi level are averaged over about 0.1 eV. Its bands overlap so little that this average may be what gives it most of them, so they and the Sommerfeld coefficient are only rough.", "Through its 4 O, Cu shares edges with 2 In, and corners with 8 Cu (Cu–O–Cu 116°). Through its 8 O, In shares edges with 12 Cu.", "In its magnetic order, a distortion strains the crystal by up to 0.2% and shifts atoms by up to 0.03 Å, which is averaged out in the structure that is given. Before that averaging, half of Cu has 4 O (2 at 1.91 and 2 at 1.92 Å) and half has 4 O at 1.89 Å.", "It has no gap, as the valence and conduction bands overlap, by at least 0.14 eV."]}, "run_times": {"relaxation_and_ground_state": ["r²SCAN single point, 8 runs (15 atoms): from 6 s (5×5×5 k-mesh, light settings) to 21 s (8×8×8 k-mesh, spin-polarised) on 4 vCPUs (AMD EPYC), summing to 92 s.", "r²SCAN single point, 9 runs (spin-polarised): from 8 s (15 atoms, 5×5×5 k-mesh, light settings) to 57 s (30 atoms, 256 k-points) on 16 vCPUs (AMD EPYC), summing to 2.9 min.", "r²SCAN relaxation, 7 runs (spin-polarised): from 8 s (15 atoms, 6×6×6 k-mesh, 5 steps) to 47 s (30 atoms, 64 k-points, 6 steps) on 16 vCPUs (AMD EPYC), summing to 3.1 min.", "r²SCAN single point (15 atoms, 5×5×5 k-mesh, spin-polarised, light settings): 58 s on 16 vCPUs (AMD EPYC).", "r²SCAN single point with band energies, 3 runs (15 atoms, 8×8×8 k-mesh, spin-polarised): from 25 s (bands at 17 k-points) to 33 s (bands at 282 k-points) on 16 vCPUs (AMD EPYC), summing to 84 s.", "Together these used 2.3 vCPU-hours."]}}